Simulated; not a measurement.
{"formula": "Ba2Ag2Se3", "space_group": "C2/m", "property": "dielectric response", "method": {"name": "r²SCAN perturbation theory for the field, and r²SCAN+rVV10 finite displacements for the vibrations, at 0 K", "program": "dft", "known_error": "In our tests against measurements, in r²SCAN, electronic permittivities over 5, in transition metals' compounds, were typically 16% too high (12 crystals), and static ones under 20 in those compounds were 13% off (10, mostly measured at room temperature)."}, "notes": ["The indices and the reflectance, at normal incidence, hold well below the gap and above the vibrations, and the polarisability is by Clausius and Mossotti's relation. A single permittivity is a mean over directions, and the single index and the reflectance follow from the mean electronic permittivity. The principal indices are listed lowest first, and the birefringence is their spread.", "Tensors have x along a and y in the plane of a and b, and a Born tensor is that of the atom at its site's listed position, with a row for each direction of the field. An element's sites are numbered in the structure's order.", "The listed frequencies are harmonic, at Γ and transverse, with each degenerate set given once. Stability away from Γ wasn't calculated.", "The remaining notes are on the crystal's structure and ground state.", "r²SCAN+rVV10 puts Cu's and Ag's filled d levels too high, so such a compound's gap is typically 0.6 to 1.1 eV too narrow, and can close."], "structure": {"cell": {"a": 16.231, "b": 4.383, "c": 12.949, "beta": 121.57}, "sites": [["Ag", "4i", 0.0391, 0, 0.3316], ["Ag", "4i", 0.4132, 0, 0.3312], ["Ba", "4i", 0.2637, 0, 0.6593], ["Ba", "4i", 0.4007, 0, 0.0452], ["Se", "4i", 0.0861, 0, 0.1593], ["Se", "4i", 0.1644, 0, 0.8208], ["Se", "4i", 0.387, 0, 0.5233]], "relaxed_in": "r²SCAN+rVV10", "starting_structure": "a calculated one from the Alexandria database"}, "values": {"static_permittivity": 13.6, "electronic_permittivity": 6.47, "ionic_permittivity": 7.15, "refractive_index": 2.54, "principal_refractive_indices": [2.494, 2.551, 2.583], "birefringence": 0.089, "reflectance_below_the_gap": 0.19, "electronic_polarisability_Å3_per_formula_unit": 30.3, "static_permittivity_tensor": [[13.9, 0, 0.1], [0, 13.8, 0], [0.1, 0, 13.2]], "electronic_permittivity_tensor": [[6.23, 0, 0.07], [0, 6.51, 0], [0.07, 0, 6.66]], "born_charges_e": [{"site": "Ag1", "mean": 0.99, "tensor": [[0.93, 0, -0.09], [0, 1.11, 0], [-0.13, 0, 0.94]]}, {"site": "Ag2", "mean": 1.09, "tensor": [[0.82, 0, 0.05], [0, 1.27, 0], [0, 0, 1.18]]}, {"site": "Ba1", "mean": 2.66, "tensor": [[3.08, 0, 0.24], [0, 2.55, 0], [0.35, 0, 2.34]]}, {"site": "Ba2", "mean": 2.82, "tensor": [[2.64, 0, -0.05], [0, 2.71, 0], [-0.18, 0, 3.11]]}, {"site": "Se1", "mean": -2.64, "tensor": [[-2.5, 0, 0.02], [0, -2.72, 0], [0.02, 0, -2.68]]}, {"site": "Se2", "mean": -2.6, "tensor": [[-2.7, 0, -0.07], [0, -2.57, 0], [0.04, 0, -2.53]]}, {"site": "Se3", "mean": -2.33, "tensor": [[-2.28, 0, -0.1], [0, -2.35, 0], [-0.12, 0, -2.36]]}], "infrared_active_frequencies_cm-1": [54, 56, 58, 67, 72, 75, 78, 93, 103, 106, 110, 122, 124, 127, 135, 143, 149, 172], "permittivity_that_each_adds": [0.01, 0.03, 0.08, 0.07, 0.06, 0.09, 0.03, 0.53, 0.66, 1.04, 1.22, 1.06, 0.45, 1.34, 0.25, 0.15, 0.02, 0.06], "other_optical_frequencies_cm-1": [38, 45, 49, 54, 59, 64, 71, 72, 73, 79, 97, 104, 110, 118, 121, 134, 137, 142, 154, 159, 169], "highest_polar_longitudinal_frequency_cm-1": 182}, "ground_state": {"method": "r²SCAN+rVV10", "program": "dft", "energy_above_hull_meV_per_atom": 24, "magnetic_order": "none"}, "notes_on_the_results": {"notes": ["Of the 7.15 that the ions add to the mean permittivity, 1.34 comes from the vibration at 127 cm⁻¹ (kinetic energy 68% Se, 17% Ba and 14% Ag), 1.22 from that at 110 cm⁻¹ (70% Se and 20% Ba) and 1.06 from that at 122 cm⁻¹ (70% Se and 29% Ba). The lowest vibration that adds 0.1 or more is at 93 cm⁻¹ (60% Ba, 23% Ag and 18% Se), and adds 0.53. The polar vibrations' mean frequency, weighted by what each adds and taken over inverse squares, is 109 cm⁻¹.", "The lowest optical vibration's kinetic energy is 52% Ag, 31% Ba and 17% Se, and the highest one's 82% Se and 13% Ba.", "The structure's symmetry forbids piezoelectricity."]}, "run_times": {"this_property": ["r²SCAN+rVV10 finite-difference Γ-point phonons with their ground state (14 atoms, 48 k-points): 2.5 min on 16 vCPUs (AMD EPYC).", "r²SCAN DFPT permittivity and Born charges with their ground state (14 atoms, 48 k-points, 162-point k-mesh for the density and further k-points of its own for the field's response): 2.8 min on 16 vCPUs (AMD EPYC).", "Together these used 85 vCPU-minutes."]}}